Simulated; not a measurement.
{"formula": "Sn5SbSe7", "space_group": "Cmcm", "property": "plasma frequency and Fermi velocity", "method": {"name": "r²SCAN+rVV10", "program": "The DFT code and BoltzTraP2 26.3.1", "known_error": "In our tests on 28 metals, its plasma frequencies missed the measured ones by 13% in the median and were mostly too high, most of all in the magnets Fe and FeSn, at 1.7 and 2.6 times the measured."}, "notes": ["BoltzTraP2 interpolated the bands from 1104 irreducible k-points. The sums over the Fermi surface are at 300 K, without spin–orbit coupling. The plasma frequency is Drude's, unscreened. All electrons are taken to have one mean free path λ, which isn't calculated. Correlations that make electrons heavier are left out."], "structure": {"cell": {"a": 4.078, "b": 13.686, "c": 24.798}, "sites": [["Sn", "4a", 0, 0, 0], ["Sn", "8f", 0, 0.2717, 0.0775], ["Sn", "8f", 0, 0.4579, 0.6497], ["Sb", "4c", 0, 0.7927, 0.25], ["Se", "4c", 0, 0.4365, 0.25], ["Se", "8f", 0, 0.0894, 0.6097], ["Se", "8f", 0, 0.1875, 0.1801], ["Se", "8f", 0, 0.3641, 0.538]], "relaxed_in": "r²SCAN+rVV10", "starting_structure": "a calculated one from the Alexandria database"}, "values": {"plasma_frequency_eV": 2.15, "rms_fermi_velocity_1e5_m_per_s": 3.57, "resistivity_times_mean_free_path_1e-16_ohm_m2": 42.2, "lowest_plasma_frequency_eV": 1.78, "highest_plasma_frequency_eV": 2.52, "resistivity_times_mean_free_path_along_best_axis_1e-16_ohm_m2": 32.4, "resistivity_times_mean_free_path_along_worst_axis_1e-16_ohm_m2": 53.7}, "ground_state": {"method": "r²SCAN+rVV10", "program": "dft", "energy_above_hull_meV_per_atom": 62, "magnetic_order": "none"}, "notes_on_the_results": {"notes": ["The plasma frequency is 2.52 eV along a, 2.08 along c and 1.78 along b, with a root mean square of 2.15. On their own k-mesh, these sums have 0.37 states per eV and atom at the Fermi level.", "The resistivity times λ is 32.4 × 10⁻¹⁶ Ω m² along a, 46.3 along c and 53.7 along b, with a harmonic mean of 42.2."]}, "run_times": {"this_property": ["r²SCAN+rVV10 single point with band energies, 10 runs (26 atoms, 80 k-points): from 51 s (bands at 44 k-points) to 7.5 min (bands at 552 k-points) on 16 vCPUs, summing to 29 min.", "BoltzTraP2, band interpolation and Boltzmann transport, 5 runs (26 atoms, 7 bands): from 3 s (44 irreducible k-points) to 7 s (1,104 irreducible k-points) on 4 vCPUs (AMD EPYC), summing to 21 s.", "Together these used 7.7 vCPU-hours."]}}